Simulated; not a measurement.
{"formula": "Ag2Ga5", "space_group": "C2/m", "property": "plasma frequency and Fermi velocity", "method": {"name": "r²SCAN", "program": "The DFT code and BoltzTraP2 26.3.1", "known_error": "In our tests on 28 metals, its plasma frequencies missed the measured ones by 13% in the median and were mostly too high, most of all in the magnets Fe and FeSn, at 1.7 and 2.6 times the measured."}, "notes": ["BoltzTraP2 interpolated the bands from 9615 irreducible k-points. The sums over the Fermi surface are at 300 K, without spin–orbit coupling. The plasma frequency is Drude's, unscreened. All electrons are taken to have one mean free path λ, which isn't calculated. Correlations that make electrons heavier are left out."], "structure": {"cell": {"a": 8.748, "b": 3.946, "c": 7.192, "beta": 86.58}, "sites": [["Ag", "4i", 0.4358, 0, 0.3], ["Ga", "2a", 0, 0, 0], ["Ga", "4i", 0.1444, 0, 0.4244], ["Ga", "4i", 0.2843, 0, 0.8625]], "relaxed_in": "r²SCAN", "starting_structure": "a calculated one from the Alexandria database"}, "values": {"plasma_frequency_eV": 7.62, "rms_fermi_velocity_1e5_m_per_s": 10.8, "resistivity_times_mean_free_path_1e-16_ohm_m2": 9.66, "lowest_plasma_frequency_eV": 7.31, "highest_plasma_frequency_eV": 7.99, "resistivity_times_mean_free_path_along_best_axis_1e-16_ohm_m2": 9.0, "resistivity_times_mean_free_path_along_worst_axis_1e-16_ohm_m2": 10.2}, "ground_state": {"method": "r²SCAN", "program": "dft", "energy_above_hull_meV_per_atom": 114, "magnetic_order": "none"}, "notes_on_the_results": {"notes": ["The plasma frequency is 7.99 eV along b, 7.53 at 15° from c and 7.31 at 15° from the normal to the bc plane, with a root mean square of 7.62. On their own k-mesh, these sums have 0.34 states per eV and atom at the Fermi level.", "The resistivity times λ is 9.00 × 10⁻¹⁶ Ω m² along b, 9.89 at 12° from the normal to the bc plane and 10.2 at 12° from c, with a harmonic mean of 9.66."]}, "run_times": {"this_property": ["r²SCAN single point with band energies, 15 runs (7 atoms, 360 k-points): from 8 s (bands at 180 k-points) to 24 s (bands at 1,677 k-points) on 16 vCPUs (AMD EPYC), summing to 4.3 min.", "BoltzTraP2, band interpolation and Boltzmann transport, 3 runs (7 atoms): from 22 s (5 bands, 180 irreducible k-points) to 35 s (6 bands, 1,242 irreducible k-points) on 4 vCPUs (Intel Xeon), summing to 83 s.", "BoltzTraP2, band interpolation and Boltzmann transport, 2 runs (7 atoms, 6 bands): 2.0 min (3,354 irreducible k-points) and 3.7 min (9,615 irreducible k-points) on 32 vCPUs.", "Together these used 4.3 vCPU-hours."]}}